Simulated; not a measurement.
{"title": "Selective deposition: binding and first reactions of C₆H₆ [benzene] on methylated amorphous SiO₂ (a model of SiOCH), with 2.8 Si–CH₃ and 1.4 OH per nm²", "series": [{"series": "Selective deposition: C₆H₆ [benzene] on each surface", "what_changes": "the surface"}, {"series": "Selective deposition: each inhibitor on methylated amorphous SiO₂ (a model of SiOCH), with 2.8 Si–CH₃ and 1.4 OH per nm²", "what_changes": "the inhibitor"}], "method": {"slab": "The slab was cut from a glass that the learned potential PET-MAD-S 1.6 quenched from the melt, and that r²SCAN+rVV10 relaxed to zero stress. Its lower part is held, and the cut bonds there are capped with H or OH. That potential chose which silanols to condense, and CH₃ then took the place of four of the six OH that were left. One OH lies in the open, and the other is sheltered, on a Si that also bears a CH₃. r²SCAN+rVV10 relaxed that, and found none of a learned potential's annealed forms lower. For this record DFT relaxed all but the 34 held atoms of the slab's 109 (Si₂₉C₄H₂₀O₅₆), in a periodic cell of 12.05 by 12.04 Å at 91° (1.45 nm²) that is 30 Å high.", "dft": "Plane-wave PAW DFT, with a cutoff of 540 eV (around which the plane waves fade out), the Γ point alone, Gaussian smearing of 0.01 eV and a dipole correction. Each gas is one molecule in a box, at the same cutoff. Structures were converged on r²SCAN+rVV10's own forces, to 0.03 eV/Å unless a doubt says otherwise, by our optimiser, in which a learned potential only chooses the next point. Each energy is then a single point with a search for lower electronic states, magnetic ones included. The values in HSE06-D3(BJ), optB88-vdW, rev-vdW-DF2 and ωB97M-V are such single points on r²SCAN+rVV10's structures, and not those methods' own minima or saddles. The values on a finer k-mesh are single points on the same structures.", "search_for_poses": "Poses of the whole molecule were proposed by the learned potential PET-MAD-S 1.6.0 and another learned potential, from 240 starts and by brief heating. DFT relaxed 6 of the lowest. The bound state is the lowest that stayed whole, of those and of the reactions' own starts, and a lower one may exist.", "search_for_reactions": "None of the sorts of reaction that we search suits this molecule and face, so only its binding was calculated. That doesn't show that it can't react.", "states": "All of these are r²SCAN+rVV10's, unless a key names another method. An atom's number is its place in the cell, and a bonded neighbour is any atom within about 1.3 times the sum of the covalent radii, which at a saddle can be a mere contact. An imaginary wavenumber is from DFT's curvature along a direction that the optimiser's model gave, so its size is a lower limit. A slab's gap and edges are those of the whole thin slab at its k-points, surface states and underside included, so they aren't the material's own. Where a molecule has no bound empty level, its LUMO is a state of its box. The dipole is the whole cell's, and is positive where its positive end is on top. Positions are those of the molecule and the atoms that hold it, with the vacuum along +z."}, "known_errors": ["This method's transition states missed our check against measurements: r²SCAN+rVV10 put 18 of 19, mostly of small molecules on silicon and metals, lower against the gas than experiments do, and was off by 0.38 eV on average (76% of their mean size, or 3.7 decades in a rate at 250 °C), and rev-vdW-DF2 by 0.30 eV (59%). A second check judged r²SCAN+rVV10's mean errors by pass marks that we fixed beforehand. Its measurements are mostly of small molecules, and its desorptions mostly of weakly bound ones, near 200 K. The 55 free-energy barriers to desorption from metals were 22% off, mostly too high, which passes, but is no better than guessing one value for all (rev-vdW-DF2 was 30% off, mostly too low, and misses). Without Au and Ag r²SCAN+rVV10's error is 32%, which would miss. The 31 on bare oxides and graphite were 18% off, which passes (rev-vdW-DF2 was 29% off, and misses). The 20 prefactors of desorption were 1.5 decades off, mostly too high, which only just passes, but is no better than guessing one value for all. The 16 free-energy barriers to a first reaction on metals were 26% off, mostly too low, which misses (rev-vdW-DF2 was 26% off, mostly too low, and misses). The 14 free-energy barriers to a layer's decomposition on metals were 51% off, mostly too high, which misses, and is no better than guessing one value for all (rev-vdW-DF2 was 50% off, and misses). The worst was four times too high, in a perfect layer that left its fragments no free site, and 3 more layers gave no value. The 10 chances that a precursor reacts at a collision were 4.2 decades off, too high in 8, which misses, and is no better than guessing one value for all (rev-vdW-DF2 was 4.0 decades off, too high in 8, and misses). About half of those references are our estimates from the dose that saturates a face, whereas the calculation is for its best site. The 12 chances that H₂ or CH₄ reacts at a collision with a metal were 1.6 decades off, too high in 12, which passes (rev-vdW-DF2 was 1.0 decades off, too high in 10, and passes). The 43 full layers' densities were 27% off, which misses. On metals the outcome was right for 42 of 43 molecules that react on heating, and 18 of 27 that leave whole, which misses. Another 5 of its slowest cases hadn't ended. No rate was checked for a precursor of Mo, Ru or Hf, on a native oxide, or for any precursor on a layer.", "In r²SCAN+rVV10, 39 bound states moved by 0.02 eV on average (1% of the binding), and by 0.2 eV at most. The tops of 34 fastest reactions moved by 0.11 eV (11% of the barrier): four were lower by 0.1 to 0.5 eV, and three were higher, the worst by 0.8 and 1.2 eV. Once a slower reaction's top fell by 0.5 eV, which made it the fastest. Both searches share their potentials and their rules for sites, so they can miss the same path.", "Outside the rates, energies are electronic ones, extrapolated to no smearing, with no zero-point, thermal or entropy terms and no spin–orbit coupling. They hold for this slab and coverage, and the slab's size wasn't varied for this case.", "The face is one ideal slab, without steps, defects or impurities other than any that its description names, and it carries one such molecule in each cell.", "These are calculated steps on ideal slabs, and no forecast of whether or where a film grows, even where the methods agree. A rule that we built on such steps called 22 of 50 published cases of selective deposition rightly (44%), where always saying “no selectivity” gets 25.", "The SiOCH slab may not be in its lowest form. "], "doubts": ["This is one patch of 1.5 nm² of one glass, whose sites differ from each other and from other patches'. It has strained small rings, and hollows about 5 Å deep. Its methyls are all on top, where a real low-k film also has them inside, and often pores."], "binding": {"value": {"quantity": "adsorption energy, which is negative where it binds. With its sign turned it's the barrier to desorption, if none lies in the way of adsorption", "eV": {"r²SCAN+rVV10": -0.58, "HSE06-D3(BJ)": -0.7, "optB88-vdW": -0.75, "rev-vdW-DF2": -0.53, "ωB97M-V": -0.65, "r²SCAN+rVV10 on a finer k-mesh": -0.58}, "agreement": "The slab's 5 methods with dispersion agree on the sign, and span 0.22 eV, or 38% of r²SCAN+rVV10's value."}, "relaxed_poses_above_the_lowest_in_r²SCAN+rVV10_eV": "0.00, 0.01, 0.02, 0.02, 0.03, 0.12. These are the relaxations' own energies, before any search for a lower magnetic state.", "held_by": "no bond or hydrogen bond, going by distances", "shortest_distances_Å": {"its C to the face's H": 2.63}, "states": {"the surface alone": {"bonded_neighbours_Å": {"H103": "C102 1.09"}, "bader_charges_e": {"H103": 0.02}, "gap_eV": {"r²SCAN+rVV10": 6.29, "HSE06-D3(BJ)": 7.33}, "band_edges_from_the_vacuum_eV": {"r²SCAN+rVV10": {"highest_filled": -7.73, "lowest_empty": -1.43}, "HSE06-D3(BJ)": {"highest_filled": -8.57, "lowest_empty": -1.24}}, "dipole_e_Å": -0.13}, "the free molecule": {"bonded_neighbours_Å": {"C110": "H116 1.08, C111 1.39, C115 1.39", "C111": "H117 1.08, C110 1.39, C112 1.39", "C112": "H118 1.08, C113 1.39, C111 1.39"}, "bader_charges_e": {"C110": -0.01, "C111": -0.01, "C112": -0.01}, "homo_lumo_gap_eV": {"r²SCAN+rVV10": 5.53, "HSE06-D3(BJ)": 6.27}}, "the bound molecule": {"bonded_neighbours_Å": {"H103": "C102 1.09", "C110": "H116 1.08, C115 1.39, C111 1.39", "C111": "H117 1.08, C110 1.39, C112 1.39", "C112": "H118 1.08, C113 1.39, C111 1.39"}, "bader_charges_e": {"H103": 0.04, "C110": -0.01, "C111": -0.02, "C112": -0.03, "sum over the atoms from the gas": 0.03}, "gap_eV": {"r²SCAN+rVV10": 5.09, "HSE06-D3(BJ)": 5.72}, "dipole_e_Å": -0.05}}, "vibrations": {"method": "r²SCAN+rVV10, harmonic, with imaginary wavenumbers written as negative", "moving_atoms": "C6H6", "zero_point_energy_less_the_reactants_eV": 0.02, "wavenumbers_per_cm": [3187, 3175, 3173, 3161, 3154, 3145, 1627, 1626, 1508, 1507, 1377, 1364, 1196, 1195, 1172, 1060, 1060, 1029, 1024, 1013, 997, 992, 878, 871, 730, 697, 620, 619, 417, 412, 109, 83, 54, 34, 30, 27]}, "positions_Å": "C102 19.20 6.09 15.78; H103 18.32 5.48 15.55; C110 15.84 3.22 14.77; C111 15.92 4.59 14.98; C112 15.69 5.11 16.25; C113 15.38 4.26 17.31; C114 15.29 2.89 17.09; C115 15.52 2.37 15.83; H116 16.03 2.81 13.79; H117 16.15 5.25 14.16; H118 15.75 6.19 16.41; H119 15.20 4.67 18.30; H120 15.05 2.23 17.92; H121 15.47 1.30 15.66"}, "rates": {"about": "Rates are by transition-state theory, from each named method's energies on r²SCAN+rVV10's structures, with a value for each temperature. The spread is the range of the methods' logarithms. rev-vdW-DF2 and optB88-vdW are close kin, so their agreement shows little. Gases are ideal, with their translation, rigid rotation, symmetry number and spin. Calculated vibrations are r²SCAN+rVV10's harmonic ones, of the whole molecule and of the surface's light atoms that it engages. A small imaginary one counts as real, and any under 50 cm⁻¹ is raised to that. Every site is taken to cover 0.2 nm², to match the calculated one, to ignore its neighbours and to trap each molecule that strikes it while it's empty. Desorption follows from that by detailed balance. “At once” marks a constant over kT/h, about 10¹³ s⁻¹, where this theory fails and no spread is given. Tunnelling, other conformers and a weakly bound molecule's free gliding are left out, so the spread isn't the whole error. These are single steps on an ideal face, and not rates of growth.", "celsius": [150, 250, 350, 450], "gas_pressure_Pa": 10, "log10_collisions_with_a_site_per_second": [4.5, 4.4, 4.4, 4.3], "the_whole_molecule": {"vibrations": "calculated", "entropy_of_adsorption_J_per_mol_K_at_250_C_and_1_bar": -131, "desorption": {"log10_prefactor_per_second_at_250_C": 15.1, "arrhenius_activation_energy_eV_at_250_C": {"r²SCAN+rVV10": 0.46, "rev-vdW-DF2": 0.42, "optB88-vdW": 0.64, "HSE06-D3(BJ)": 0.59, "ωB97M-V": 0.53}, "log10_rate_constant_per_second": {"r²SCAN+rVV10": [9.5, 10.6, 11.3, 11.8], "rev-vdW-DF2": [10.0, 11.0, 11.6, 12.1], "optB88-vdW": [7.4, 8.9, 9.8, 10.5], "HSE06-D3(BJ)": [8.1, 9.4, 10.3, 10.9], "ωB97M-V": [8.7, 9.9, 10.7, 11.3], "spread": [2.6, 2.1, 1.8, 1.6]}}, "log10_share_of_sites_taken_if_it_did_not_react": {"r²SCAN+rVV10": [-5.1, -6.2, -6.9, -7.4], "rev-vdW-DF2": [-5.6, -6.6, -7.3, -7.7], "optB88-vdW": [-2.9, -4.5, -5.5, -6.2], "HSE06-D3(BJ)": [-3.6, -5.0, -5.9, -6.6], "ωB97M-V": [-4.2, -5.5, -6.3, -6.9], "spread": [2.7, 2.1, 1.8, 1.5]}}}, "run_times": ["placing of the adsorbate's starts, by geometry alone: 3 s on 4 vCPUs (AMD EPYC).", "relaxations with a learned potential, and not DFT, 2 runs (121 atoms): 1 to 23 s each on one shared H100.", "anneals by molecular dynamics, and relaxations with a learned potential, and not DFT (121 atoms): 33 s on one shared H100.", "search for poses with the learned potential PET-MAD-S 1.6.0 and D3 (121 atoms): 2,540 s on 16 vCPUs (AMD EPYC).", "r²SCAN+rVV10 relaxation, with the learned potential PET-MAD choosing the steps, 8 runs (109 to 121 atoms): 37 to 115 s each on 16 vCPUs (AMD EPYC).", "r²SCAN+rVV10 single point, with a search for lower electronic states, 5 runs (109 to 121 atoms): 43 to 291 s each on 16 vCPUs (AMD EPYC).", "r²SCAN+rVV10 relaxation of a molecule in the DFT code, with the learned potential PET-MAD choosing the steps (12 atoms): 25 s on 8 vCPUs (AMD EPYC).", "r²SCAN+rVV10 single point of a molecule in the DFT code, with a search for lower electronic states, 2 runs (12 atoms): 31 to 94 s each on 8 vCPUs (AMD EPYC, Intel Xeon).", "r²SCAN+rVV10 force constants by finite differences in the DFT code (121 atoms): 693 s on 16 vCPUs (AMD EPYC).", "r²SCAN+rVV10 force constants by finite differences in the DFT code (12 atoms): 236 s on 8 vCPUs (AMD EPYC).", "rev-vdW-DF2 single point, with a search for lower electronic states, 2 runs (109 to 121 atoms): 36 to 39 s each on 16 vCPUs (AMD EPYC).", "optB88-vdW single point, with a search for lower electronic states, 2 runs (109 to 121 atoms): 33 to 48 s each on 16 vCPUs (AMD EPYC).", "HSE06-D3(BJ) single point, with a search for lower electronic states, 2 runs (109 to 121 atoms): 15 to 18 s each on one H200.", "ωB97M-V single point, with a search for lower electronic states, 2 runs (109 to 121 atoms): 31 to 35 s each on one H200.", "rev-vdW-DF2 single point of a molecule in the DFT code, with a search for lower electronic states (12 atoms): 19 s on 8 vCPUs (AMD EPYC).", "optB88-vdW single point of a molecule in the DFT code, with a search for lower electronic states (12 atoms): 17 s on 8 vCPUs (AMD EPYC).", "HSE06-D3(BJ) single point of a molecule in the DFT code, with a search for lower electronic states (12 atoms): 25 s on 8 vCPUs (AMD EPYC).", "ωB97M-V single point of a molecule in the DFT code, with a search for lower electronic states (12 atoms): 53 s on 8 vCPUs (AMD EPYC)."]}